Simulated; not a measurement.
{"formula": "Sr5AgIn4", "space_group": "P4/mmm", "property": "plasma frequency and Fermi velocity", "method": {"name": "r²SCAN", "program": "The DFT code and BoltzTraP2 26.3.1", "known_error": "In our tests on 28 metals, its plasma frequencies missed the measured ones by 13% in the median and were mostly too high, most of all in the magnets Fe and FeSn, at 1.7 and 2.6 times the measured."}, "notes": ["BoltzTraP2 interpolated the bands from 1143 irreducible k-points. The sums over the Fermi surface are at 300 K, without spin–orbit coupling. The plasma frequency is Drude's, unscreened. All electrons are taken to have one mean free path λ, which isn't calculated. Correlations that make electrons heavier are left out."], "structure": {"cell": {"a": 4.021, "c": 20.227}, "sites": [["Sr", "1a", 0, 0, 0], ["Sr", "2g", 0, 0, 0.2022], ["Sr", "2g", 0, 0, 0.4047], ["Ag", "1d", 0.5, 0.5, 0.5], ["In", "2h", 0.5, 0.5, 0.1025], ["In", "2h", 0.5, 0.5, 0.3023]], "relaxed_in": "r²SCAN", "starting_structure": "a calculated one from the Alexandria database"}, "values": {"plasma_frequency_eV": 4.86, "rms_fermi_velocity_1e5_m_per_s": 7.32, "resistivity_times_mean_free_path_1e-16_ohm_m2": 16.2, "lowest_plasma_frequency_eV": 4.32, "highest_plasma_frequency_eV": 5.1, "resistivity_times_mean_free_path_along_best_axis_1e-16_ohm_m2": 14.5, "resistivity_times_mean_free_path_along_worst_axis_1e-16_ohm_m2": 21.3}, "ground_state": {"method": "r²SCAN", "program": "dft", "energy_above_hull_meV_per_atom": 37, "magnetic_order": "none"}, "notes_on_the_results": {"notes": ["The plasma frequency is 5.10 eV in the ab plane and 4.32 along c, with a root mean square of 4.86. On their own k-mesh, these sums have 0.55 states per eV and atom at the Fermi level.", "The resistivity times λ is 14.5 × 10⁻¹⁶ Ω m² in the ab plane and 21.3 along c, with a harmonic mean of 16.2."]}, "run_times": {"this_property": ["r²SCAN single point with band energies (10 atoms, 144 k-points, bands at 40 k-points): 27 s on 4 vCPUs (AMD EPYC).", "r²SCAN single point with band energies, 8 runs (10 atoms, 144 k-points): from 11 s (bands at 180 k-points) to 42 s (bands at 1,143 k-points) on 16 vCPUs (AMD EPYC), summing to 2.9 min.", "BoltzTraP2, band interpolation and Boltzmann transport, 5 runs (10 atoms, 10 bands): from 16 s (455 irreducible k-points) to 26 s (1,143 irreducible k-points) on 4 vCPUs (AMD EPYC), summing to 96 s.", "Together these used 55 vCPU-minutes."]}}